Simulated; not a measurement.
{"material": "amorphous SiO₂/largely crystalline HfO₂ with an oxide layer of 75% Ca and 25% P", "family": "dipole layers between amorphous silica and largely crystalline hafnia", "design": {"dopant": "P", "codopant": "Ca", "share": 75}, "added_cations_1e14_per_cm2": {"Ca": 5.44, "P": 1.81}, "method": "Learned potentials made this structure. NEP89 quenched the two films, and PET-MAD relaxed them, and then, with every mass set to 25 u, melted the middle of the stack at 5000 K, held it at 3200 K for 4.5 ps, cooled it to 1400 K in 9 ps and then to 100 K, and relaxed it. r²SCAN at 500 eV (PAW, Γ point, dipole correction) then relaxed it for up to 12 steps, towards 0.12 eV/Å. Atoms tagged 0 stayed where the potentials put them, and those tagged 2 moved as one body. The undoped stacks' and crystalline oxides' values were calculated beforehand in the DFT code, with the same PAW files. A threshold shift is the vacuum step of a blank, which is the same stack with a layer of HfO₂, less this stack's. In trials with P alone, no chain of bonds joined the silica to the hafnia in 3 of 16 cells. The shift of such a cell is that of two separate faces with the oxide between them, and not of a bonded gate stack.", "check_against_measurements": "This method missed its check: for six elements, differences between mean shifts were 0.32 V off, where 0.25 was allowed and predicting no change gives 0.44. That supports a large change's direction, and not its size. The other quantities are unchecked. No measured shift was compared for Ca. No measured shift was compared for P.", "limits": "There is no silicon channel, gate metal or fixed charge, and the layer was put at the interface by hand. The potentials have no explicit long-range electrostatics. PET-MAD's energies favour large dipoles more than r²SCAN's do, so it probably exaggerates differences between layers. The slab's free faces can set its gap. The melt's height is fixed by an assumed volume for each oxide, which the added thickness mostly repeats.", "note": "This is one small glass. Its step scatters from glass to glass by 0.6 to 1.2 V, depending on the layer, so only the mean of many is a prediction. A state's shares are as the DFT code divides it among the atoms, and another division would give other shares.", "zero_of_the_shifts": "The blank only adds HfO₂ to HfO₂, which should shift nothing, yet its vacuum step lies 0.26 ± 0.05 V from that of the stack with no layer, for an unknown cause. So the zero of these shifts is unsure by about that much, and those from the blank were mostly more negative than the measured ones.", "threshold_shift_of_all_cells_V": {"mean": -0.69, "standard_error": 0.088, "cells": 128, "mean_from_the_stack_with_no_layer": -0.425}, "r2SCAN": {"vacuum_step_hafnia_less_silica_eV": -2.377, "slab_gap_eV": 3.747, "highest_filled_state_shares": {"Si": 0.03, "O": 0.94, "Hf": 0.0, "P": 0.0, "Ca": 0.03}, "lowest_empty_state_shares": {"Si": 0.0, "O": 0.39, "Hf": 0.61, "P": 0.0, "Ca": 0.0}, "threshold_shift_V": 0.897, "largest_force_left_eV_per_angstrom": 0.109, "dopants": {"Ca": {"effective_coordination_number": 4.03, "oxygen_bond_angstrom": 2.29, "share_of_its_oxygens_on_Si": 0.64, "share_of_its_oxygens_on_Hf": 0.36}, "P": {"effective_coordination_number": 3.94, "oxygen_bond_angstrom": 1.539, "share_of_its_oxygens_on_Si": 0.12, "share_of_its_oxygens_on_Hf": 0.75}}, "Si_O_Si_bridges": 42, "oxygens_on_one_Si": 12, "O_O_bonds": 0}, "structure_from_the_learned_potentials": {"cell_angstrom": [10.5, 10.5, 29.0], "elements": "Si O Si O O O O O O Si O O Si O O O Si O O O Si O O O Si O O O O O Si O Si Si Si Si Si Si O O O O O Si Si O O O Si O O Si O Si Si O O Si O Si O O O O Si O O O O O Si O O Hf O O O O O O O O Hf Hf O Hf O O Hf O O O O O O O O O Hf Hf Hf Hf Hf Hf Hf O Hf O O O O O Hf Hf Hf Hf O O O Hf O O O Hf O O O Hf O O O O O Hf Hf O O O O Hf O Hf O O P O O O O Ca Ca O Ca Ca P O O O O O O Ca Ca", "tags": "0010100110000100011111110000010100001110001101101101011001100100011011102112212211121121212121122212121112211112112122112222112222121221121212211111111111111111111", "positions_angstrom": [[4.132, 8.754, 5.848], [2.688, 8.373, 5.147], [9.579, 0.159, 12.725], [7.721, 10.191, 6.21], [2.252, 6.996, 12.361], [3.812, 10.216, 6.456], [1.936, 1.716, 5.967], [3.63, 3.435, 9.899], [2.175, 2.051, 16.638], [5.612, 3.394, 6.56], [0.353, 2.418, 8.057], [10.269, 0.332, 6.563], [8.254, 7.881, 8.384], [9.338, 3.127, 10.172], [8.756, 3.938, 7.819], [3.432, 5.638, 8.267], [9.342, 2.672, 8.65], [2.501, 1.095, 10.823], [2.798, 1.889, 13.301], [6.218, 4.161, 10.668], [7.167, 8.28, 14.866], [6.61, 5.301, 16.416], [8.821, 4.082, 12.659], [1.515, 5.988, 9.779], [0.407, 1.832, 6.518], [3.043, 1.366, 8.236], [9.001, 9.326, 8.367], [4.945, 4.82, 6.137], [0.233, 7.231, 5.468], [6.792, 9.58, 14.099], [9.237, 6.753, 5.906], [3.186, 7.996, 9.802], [8.638, 3.799, 6.192], [2.546, 6.866, 8.892], [3.883, 5.871, 6.712], [1.753, 7.31, 5.994], [1.205, 6.485, 11.259], [9.678, 5.505, 12.926], [5.11, 1.602, 9.988], [9.83, 2.774, 5.691], [2.514, 5.866, 5.816], [5.71, 3.415, 8.165], [0.622, 2.75, 12.071], [1.694, 1.562, 12.199], [7.04, 8.724, 5.99], [10.348, 5.833, 14.311], [0.753, 0.201, 12.401], [8.46, 1.379, 8.172], [5.318, 3.291, 9.738], [8.943, 9.374, 11.941], [4.424, 7.41, 6.736], [9.096, 7.902, 11.298], [5.634, 8.903, 5.186], [5.704, 6.47, 15.721], [9.529, 2.898, 11.738], [9.16, 6.843, 7.529], [8.917, 5.226, 5.479], [3.5, 1.822, 9.716], [8.185, 7.573, 9.98], [3.354, 1.25, 6.668], [6.888, 8.104, 7.512], [8.684, 6.697, 12.345], [7.098, 3.296, 5.895], [4.581, 2.198, 6.156], [8.854, 0.055, 7.322], [5.251, 3.179, 13.357], [0.332, 5.268, 11.83], [1.863, 7.658, 7.613], [0.208, 7.817, 11.026], [6.596, 6.785, 14.29], [4.131, 2.396, 14.191], [8.114, 7.74, 5.244], [9.104, 1.516, 23.799], [6.676, 1.316, 18.478], [8.033, 4.96, 20.147], [6.295, 1.514, 23.849], [9.105, 5.018, 23.797], [7.941, 8.486, 20.17], [1.365, 3.265, 22.038], [3.86, 8.514, 23.8], [5.23, 8.518, 19.948], [10.004, 1.777, 17.014], [1.488, 8.457, 18.659], [10.399, 10.263, 23.426], [8.999, 3.664, 15.539], [4.253, 3.243, 19.712], [3.855, 1.521, 23.795], [5.285, 4.972, 20.024], [7.733, 1.515, 22.326], [5.491, 10.231, 18.15], [3.896, 6.764, 21.84], [8.004, 10.078, 18.156], [9.111, 8.516, 23.8], [5.866, 3.174, 18.326], [4.182, 6.301, 15.391], [3.852, 5.018, 23.801], [6.294, 5.014, 23.85], [3.89, 3.272, 21.84], [6.709, 5.039, 18.488], [5.149, 6.765, 23.426], [6.612, 8.442, 18.43], [2.484, 5.016, 22.324], [9.627, 3.28, 19.811], [9.336, 6.772, 19.733], [4.146, 6.734, 19.766], [6.615, 3.265, 22.037], [10.402, 6.765, 23.422], [6.208, 8.02, 16.292], [8.663, 8.117, 15.438], [7.983, 1.519, 20.043], [2.729, 1.597, 19.961], [9.141, 3.264, 21.843], [1.514, 5.189, 18.544], [1.317, 1.276, 18.37], [7.732, 5.015, 22.326], [4.091, 10.259, 19.696], [9.144, 10.264, 21.842], [1.046, 5.016, 23.847], [8.037, 6.771, 18.205], [9.314, 10.16, 19.721], [1.045, 1.514, 23.853], [6.302, 8.516, 23.852], [6.619, 10.264, 22.034], [5.145, 3.265, 23.424], [2.665, 10.125, 18.245], [7.596, 1.782, 16.548], [6.62, 6.766, 22.039], [5.152, 10.263, 23.424], [1.368, 10.266, 22.038], [3.895, 10.262, 21.843], [0.015, 8.469, 20.056], [9.145, 6.766, 21.84], [3.383, 3.624, 15.157], [2.488, 8.516, 22.326], [2.481, 1.516, 22.327], [0.198, 9.997, 18.06], [2.769, 4.993, 20.164], [1.371, 6.767, 22.032], [0.042, 5.14, 20.008], [10.395, 3.264, 23.426], [0.23, 6.791, 18.05], [7.737, 8.515, 22.327], [1.052, 8.514, 23.849], [2.732, 8.516, 20.248], [2.623, 3.488, 16.501], [5.24, 1.453, 20.001], [1.563, 4.617, 16.433], [8.832, 1.472, 12.051], [0.841, 3.277, 18.682], [9.315, 10.122, 16.236], [2.28, 5.862, 14.397], [9.338, 0.373, 14.253], [2.381, 9.115, 11.352], [6.42, 4.903, 12.643], [8.848, 2.72, 16.674], [8.568, 3.595, 18.004], [10.464, 1.343, 19.929], [3.361, 3.875, 17.827], [5.506, 6.689, 18.291], [2.759, 6.864, 18.282], [4.769, 1.265, 15.059], [6.821, 1.238, 14.231], [9.058, 6.001, 16.146]]}, "structure_after_r2SCAN": {"cell_angstrom": [10.5, 10.5, 29.0], "elements": "Si O Si O O O O O O Si O O Si O O O Si O O O Si O O O Si O O O O O Si O Si Si Si Si Si Si O O O O O Si Si O O O Si O O Si O Si Si O O Si O Si O O O O Si O O O O O Si O O Hf O O O O O O O O Hf Hf O Hf O O Hf O O O O O O O O O Hf Hf Hf Hf Hf Hf Hf O Hf O O O O O Hf Hf Hf Hf O O O Hf O O O Hf O O O Hf O O O O O Hf Hf O O O O Hf O Hf O O P O O O O Ca Ca O Ca Ca P O O O O O O Ca Ca", "tags": "0010100110000100011111110000010100001110001101101101011001100100011011102112212211121121212121122212121112211112112122112222112222121221121212211111111111111111111", "positions_angstrom": [[4.132, 8.754, 5.848], [2.688, 8.373, 5.147], [9.387, -0.123, 12.694], [7.721, 10.191, 6.21], [2.127, 6.74, 12.4], [3.812, 10.216, 6.456], [1.936, 1.716, 5.967], [3.622, 3.348, 9.948], [1.622, 1.218, 16.632], [5.612, 3.394, 6.56], [0.353, 2.418, 8.057], [10.269, 0.332, 6.563], [8.254, 7.881, 8.384], [9.314, 2.975, 10.206], [8.756, 3.938, 7.819], [3.432, 5.638, 8.267], [9.342, 2.672, 8.65], [2.347, 1.007, 10.762], [2.564, 1.316, 13.304], [6.231, 3.853, 10.736], [6.729, 7.5, 14.982], [5.999, 4.476, 16.349], [8.642, 3.844, 12.627], [1.474, 5.969, 9.764], [0.407, 1.832, 6.518], [3.043, 1.366, 8.236], [9.001, 9.326, 8.367], [4.945, 4.82, 6.137], [0.233, 7.231, 5.468], [6.567, 8.934, 14.38], [9.237, 6.753, 5.906], [3.174, 7.946, 9.874], [8.638, 3.799, 6.192], [2.546, 6.866, 8.892], [3.883, 5.871, 6.712], [1.753, 7.31, 5.994], [1.071, 6.33, 11.258], [9.457, 5.27, 12.891], [5.035, 1.459, 9.948], [9.83, 2.774, 5.691], [2.514, 5.866, 5.816], [5.71, 3.415, 8.165], [0.471, 2.514, 12.181], [1.485, 1.263, 12.137], [7.04, 8.724, 5.99], [10.007, 5.381, 14.368], [0.531, -0.08, 12.284], [8.46, 1.379, 8.172], [5.296, 3.135, 9.714], [8.667, 9.163, 11.892], [4.424, 7.41, 6.736], [8.934, 7.694, 11.301], [5.634, 8.903, 5.186], [5.165, 5.693, 15.673], [9.387, 2.66, 11.76], [9.16, 6.843, 7.529], [8.917, 5.226, 5.479], [3.426, 1.74, 9.738], [8.11, 7.441, 9.932], [3.354, 1.25, 6.668], [6.888, 8.104, 7.512], [8.513, 6.494, 12.347], [7.098, 3.296, 5.895], [4.581, 2.198, 6.156], [8.854, 0.055, 7.322], [4.983, 2.555, 13.528], [0.21, 5.099, 11.873], [1.863, 7.658, 7.613], [0.051, 7.63, 11.122], [6.129, 6.086, 14.282], [3.828, 1.741, 14.289], [8.114, 7.74, 5.244], [8.368, 0.624, 23.765], [5.976, 0.429, 18.411], [7.321, 4.064, 20.111], [5.559, 0.622, 23.815], [8.369, 4.127, 23.762], [7.231, 7.616, 20.139], [0.629, 2.373, 22.003], [3.124, 7.623, 23.766], [4.515, 7.636, 19.935], [9.397, 0.974, 16.992], [0.764, 7.578, 18.613], [9.663, 9.371, 23.392], [8.397, 2.831, 15.472], [3.592, 2.364, 19.707], [3.119, 0.629, 23.761], [4.596, 4.108, 19.982], [6.996, 0.624, 22.292], [4.778, 9.342, 18.125], [3.16, 5.872, 21.806], [7.303, 9.222, 18.103], [8.375, 7.625, 23.765], [5.203, 2.304, 18.282], [3.656, 5.591, 15.29], [3.116, 4.127, 23.766], [5.558, 4.122, 23.816], [3.154, 2.38, 21.806], [6.019, 4.184, 18.43], [4.413, 5.873, 23.392], [5.925, 7.576, 18.437], [1.748, 4.124, 22.29], [8.94, 2.401, 19.791], [8.635, 5.875, 19.71], [3.442, 5.858, 19.729], [5.879, 2.374, 22.002], [9.666, 5.873, 23.387], [5.656, 7.213, 16.298], [8.185, 7.251, 15.601], [7.283, 0.655, 19.977], [2.042, 0.717, 19.92], [8.405, 2.372, 21.808], [0.831, 4.296, 18.537], [0.634, 0.409, 18.308], [6.996, 4.124, 22.291], [3.377, 9.38, 19.658], [8.408, 9.372, 21.808], [0.309, 4.124, 23.813], [7.344, 5.89, 18.196], [8.614, 9.291, 19.664], [0.309, 0.622, 23.819], [5.565, 7.625, 23.817], [5.882, 9.372, 22.0], [4.408, 2.374, 23.39], [1.96, 9.239, 18.209], [7.009, 0.976, 16.529], [5.884, 5.875, 22.005], [4.416, 9.372, 23.39], [0.632, 9.374, 22.003], [3.159, 9.37, 21.809], [-0.701, 7.59, 20.008], [8.409, 5.875, 21.805], [2.987, 2.845, 15.296], [1.751, 7.625, 22.292], [1.745, 0.624, 22.292], [-0.514, 9.136, 18.006], [2.069, 4.12, 20.156], [0.635, 5.875, 21.998], [-0.653, 4.252, 20.007], [9.659, 2.372, 23.392], [-0.468, 5.875, 18.036], [7.0, 7.624, 22.293], [0.316, 7.622, 23.815], [2.003, 7.634, 20.21], [2.06, 2.663, 16.512], [4.559, 0.566, 19.958], [0.975, 3.752, 16.386], [8.686, 1.244, 12.08], [0.174, 2.398, 18.684], [8.65, 9.379, 16.106], [1.831, 5.219, 14.229], [9.092, -0.112, 14.231], [2.512, 8.85, 11.605], [6.188, 4.249, 12.783], [8.25, 1.921, 16.643], [7.967, 2.817, 17.943], [9.776, 0.457, 19.887], [2.706, 3.057, 17.881], [4.804, 5.83, 18.236], [2.058, 5.988, 18.254], [4.427, 0.508, 15.04], [6.478, 0.619, 14.203], [8.613, 5.146, 16.169]]}, "run_times": ["melt and quench of 2 cells with the learned potential PET-MAD, 64 runs (163 atoms): 2,156 to 5,299 s each on 4 vCPUs (AMD EPYC, Intel Xeon).", "r²SCAN relaxation, 128 runs (163 atoms): 114 to 1,486 s each on 16 vCPUs (AMD EPYC, Intel Xeon).", "HSE06 single point, 4 runs (163 atoms): 415 to 686 s each on 16 vCPUs (AMD EPYC, Intel Xeon)."]}